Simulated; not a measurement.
{"material": "A free film of polar orthorhombic (Pca2₁) HfO2 with (100) faces, 8 layers of cations thick, at its crystal's own lattice, bare", "series": ["A free film of polar orthorhombic (Pca2₁) HfO2 with (100) faces, at its crystal's own lattice, bare. What changes is the thickness.", "A free film of HfO2 with faces that come from the fluorite cube's {100}, 8 layers of cations thick, at its crystal's own lattice, bare. What changes is the phase and its face.", "A free film of a compound in the phase polar orthorhombic (Pca2₁) with (100) faces, 8 layers of cations thick, at its crystal's own lattice, bare. What changes is the compound.", "A free film of polar orthorhombic (Pca2₁) HfO2 with (100) faces, 8 layers of cations thick, bare. What changes is the strain.", "A free film of polar orthorhombic (Pca2₁) HfO2 with (100) faces, 8 layers of cations thick, at its crystal's own lattice, with both faces ended alike. What changes is the ending."], "method": "Plane-wave PAW DFT in VASP 6.6.1, with static nuclei and a 600 eV cutoff, on a neutral periodic film of Hf16O32 with 14 Å of vacuum and a dipole correction. It was cut from the crystal's r²SCAN+rVV10 structure (indexed on a cell of 5.225, 5.015 and 5.038 Å at 90.0°, 90.0° and 90.0°), with a face of 5.015 × 5.038 Å at 90.0°. Energies are on a 2×2 k-mesh that is shifted off Γ. Levels are on a 2×2 one with Γ, which can miss a band's edge, and so are HSE06's energies, as differences from r²SCAN+rVV10's. One-shot HSE06 is HSE06's energy and levels on r²SCAN+rVV10's orbitals, without self-consistency. There is no vibrational energy, substrate or electrode. The learned potential PET-MAD, with an electrostatic term of ours, relaxed 157 arrangements of a face on 1 cut between the layers of cations, with the inside held, and then 10 whole films. It also relaxed 19 starts made from the forms that like films take at another thickness or strain, in a smaller cell or in a like compound. With steps from PET-MAD, r²SCAN+rVV10 relaxed 1 structure. No larger cell was searched, and no other phase unless this film or a like one fell into it. Every atom was free, with no symmetry. The other functionals' values are single points on that structure and on its crystal's. By our own marks, a film keeps its phase if at most a twentieth of its middle layers' bonds break, as few are new, and as vectors they lie within 0.35 Å of the crystal's on average. A bond that moves by over 1.2 Å counts as broken.", "known_errors": ["r²SCAN+rVV10's bare surface energies, as means over Wulff shapes, against 17 measured on oxides, nearly all by calorimetry on powders: 28% off on average (our mark is 25%), and 7 are too large in size; the changes between them are 79% off (mark 50%), and 37 of 49 go the right way. This missed our marks. The measurements disagree too: monoclinic ZrO2 has 3.45 J/m² by its heat of solution (Radha et al., 2009), and 1.93 by that of adsorbing water (Drazin and Castro, 2015).", "r²SCAN+rVV10's shifts of the outer atoms, against 18 from diffraction on TiO2, Al2O3, MgO and ZnO: 64% off on average (our mark is 40%), and 12 are too large in size; 16 of 18 have the right sign. This missed our marks.", "The crystals' ionisation energies in HSE06, one-shot or self-consistent, against 9 from photoemission on oxides and GaN: 7% off on average (our mark is 10%), and 3 are too large in size; the changes between them are 71% off (mark 50%), and 24 of 27 go the right way. This missed our marks.", "A search with twice the effort, from another seed, found a lower form, by over 0.02 J/m², in 0 of 40 bare films that keep their phase. The largest gain was 0.00 J/m², or 0% of their mean surface energy.", "The records give the forms so found, but a film with no such start may have missed as much.", "In PBEsol, Quantum ESPRESSO's energies for each area differ from VASP's by 1.1% on average, in 82 of our bare films.", "On average over the 348 of our bare HfO2 films that had both, one-shot HSE06 differs from self-consistent HSE06 by 0.3% in the energy for each area, +0.05 eV (+0.6%) in the ionisation energy and +0.13 eV (+2.5%) in the gap.", "Another code, our DFT code, with its own PAW files, puts the polar, antipolar and tetragonal crystals' r²SCAN+rVV10 energies over the monoclinic's within 2.1 meV per cation of VASP's, and within 3.5%."], "thickness_at_the_crystal's_density_nm": 2.09, "r²SCAN+rVV10_phase": "Of the 70 bonds that its middle has as cut, it has broken 0, and it has made 0 new. As vectors they lie 0.06 Å from the crystal's. The coordination there is 6.7. So it keeps its phase.", "energies": {"about": "The film's energy over that of its crystal, for the area of its two faces, so it's their mean.", "surface_energy_J_per_m2": {"r²SCAN+rVV10": 1.994, "r²SCAN": 1.709, "PBEsol": 1.638, "LDA": 1.915, "one-shot HSE06": 1.539, "HSE06": 1.533, "spread_as_percent_of_the_main_value": 23}, "the_compound's_usual_phase": "monoclinic (P2₁/c)", "the_film's_energy_over_that_phase's_crystal_meV_per_cation": {"r²SCAN+rVV10": 437.8, "r²SCAN": 398.5, "PBEsol": 382.8, "LDA": 426.1, "one-shot HSE06": 375.3, "HSE06": 374.6}, "its_own_crystal's_part_of_that_meV_per_cation": {"r²SCAN+rVV10": 44.8, "r²SCAN": 61.7, "PBEsol": 60.0, "LDA": 48.6, "one-shot HSE06": 71.9, "HSE06": 72.4}}, "r²SCAN+rVV10_stress": {"about": "The film's stress beyond its crystal's, as the mean of its two faces. It's positive where a face would shrink, and x is along the cell's first axis.", "surface_stress_N_per_m": {"xx": 1.35, "yy": 1.13, "xy": -5.84}}, "r²SCAN+rVV10_polarisation": {"cations'_mean_shift_against_the_anions_along_x_y_and_the_normal_A": {"in_the_crystal": [0.0, -0.287, 0.0], "in_the_film's_middle": [0.004, -0.267, 0.0]}, "about_that_shift": "The film's is the crystal's, plus the mean change in each middle cation's offset from the centre of the 8 anions that are its nearest in the unstrained crystal.", "that_shift_in_the_middle_along_the_crystal's_as_percent_of_it": 93}, "levels_eV": {"the_top's_vacuum_over_the_bottom's": {"r²SCAN+rVV10": 0.0, "r²SCAN": 0.0, "PBEsol": 0.0, "LDA": 0.0, "HSE06": 0.0}, "about_the_edges": "Against the vacuum beside each face. The film's own edges are its last filled and first empty levels, wherever in the film they lie. The crystal's edges are those of the bulk, placed by the mean potential at the middle layers' cations, so they leave out surface states and confinement.", "the_film's_own_edges": {"r²SCAN+rVV10": {"top": {"ionisation_energy": 7.67, "electron_affinity": 3.38}, "bottom": {"ionisation_energy": 7.67, "electron_affinity": 3.38}, "gap": 4.29}, "one-shot HSE06": {"top": {"ionisation_energy": 8.44, "electron_affinity": 2.91}, "bottom": {"ionisation_energy": 8.44, "electron_affinity": 2.91}, "gap": 5.53}, "HSE06": {"top": {"ionisation_energy": 8.39, "electron_affinity": 2.98}, "bottom": {"ionisation_energy": 8.39, "electron_affinity": 2.98}, "gap": 5.41}}, "the_crystal's_edges": {"r²SCAN+rVV10": {"top": {"ionisation_energy": 8.04, "electron_affinity": 3.05}, "bottom": {"ionisation_energy": 8.04, "electron_affinity": 3.05}, "gap": 4.99}, "one-shot HSE06": {"top": {"ionisation_energy": 8.79, "electron_affinity": 2.55}, "bottom": {"ionisation_energy": 8.79, "electron_affinity": 2.55}, "gap": 6.24}, "HSE06": {"top": {"ionisation_energy": 8.79, "electron_affinity": 2.64}, "bottom": {"ionisation_energy": 8.79, "electron_affinity": 2.64}, "gap": 6.15}}}, "r²SCAN+rVV10_structure": {"about": "Coordinations are Hoppe's effective ones, with their weighted bond lengths. An anion's charge is Bader's, with its hydrogens'. A face's anions are those down to 1.2 Å under its outer layer of cations.", "space_group_within_0.05_A": "Pc", "its_cut_leaves_two_like_faces": true, "the_crystal": {"coordination": 6.8, "bond_A": 2.131, "bader_charge_e": 2.66, "anions": ["4 O on 3 cations at 2.10 Å, -1.32 e", "4 O on 4 cations at 2.17 Å, -1.34 e"]}, "layers_of_cations_from_the_top": {"coordination": [4.9, 6.3, 6.6, 6.7, 6.7, 6.6, 6.3, 4.9], "bond_A": [2.047, 2.11, 2.124, 2.128, 2.128, 2.124, 2.11, 2.047], "bader_charge_e": [2.58, 2.65, 2.66, 2.66, 2.66, 2.66, 2.65, 2.58]}, "spacings_between_them_A": [2.646, 2.632, 2.62, 2.618, 2.62, 2.632, 2.646], "their_changes_from_the_crystal's_percent": [1.3, 0.7, 0.3, 0.2, 0.3, 0.7, 1.3], "each_face's_anions_and_any_foreign_ones_inside": {"top": ["2 O on 2 cations at 2.01 Å, -1.27 e", "1 O on 3 cations at 2.07 Å, -1.30 e", "1 O on 4 cations at 2.22 Å, -1.34 e"], "bottom": ["2 O on 2 cations at 2.01 Å, -1.27 e", "1 O on 3 cations at 2.07 Å, -1.30 e", "1 O on 4 cations at 2.22 Å, -1.34 e"]}, "cell_A": [[5.015, 0.0, 0.0], [0.0, 5.038, 0.0], [0.0, 0.0, 34.5]], "fractional_positions": {"O": "0.4964 0.9947 0.7966; 0.0080 0.5297 0.7909; 0.9569 0.0714 0.7442; 0.4809 0.4997 0.7372; 0.4764 0.0027 0.7218; 0.9502 0.5878 0.7120; 0.0650 0.1016 0.6686; 0.5347 0.5037 0.6570; 0.5383 0.0052 0.6476; 0.0670 0.6074 0.6346; 0.9343 0.1108 0.5932; 0.4652 0.5050 0.5794; 0.4637 0.0055 0.5727; 0.9334 0.6132 0.5583; 0.0721 0.1139 0.5176; 0.5411 0.5052 0.5030; 0.5411 0.0052 0.4970; 0.0721 0.6138 0.4824; 0.9334 0.1131 0.4417; 0.4637 0.5054 0.4274; 0.4652 0.0049 0.4206; 0.9342 0.6107 0.4068; 0.0669 0.1072 0.3654; 0.5382 0.5050 0.3524; 0.5346 0.0035 0.3430; 0.0648 0.6014 0.3314; 0.9501 0.0875 0.2880; 0.4763 0.5025 0.2782; 0.4807 0.9994 0.2628; 0.9567 0.5711 0.2558; 0.0077 0.0293 0.2091; 0.4960 0.4941 0.2034", "Hf": "0.2601 0.2483 0.7695; 0.7431 0.7624 0.7643; 0.7393 0.2532 0.6947; 0.2643 0.7571 0.6856; 0.2686 0.2536 0.6186; 0.7359 0.7559 0.6091; 0.7356 0.2546 0.5428; 0.2693 0.7550 0.5331; 0.2693 0.2550 0.4669; 0.7356 0.7545 0.4572; 0.7358 0.2558 0.3909; 0.2685 0.7535 0.3814; 0.2642 0.2569 0.3144; 0.7392 0.7530 0.3053; 0.7429 0.2621 0.2357; 0.2600 0.7480 0.2305"}}, "run_times": ["a crystal's r²SCAN+rVV10 relaxation in VASP, with steps from PET-MAD (12 atoms): 430 s on 8 vCPUs (AMD EPYC).", "a search of the faces with the learned potential PET-MAD, 2 runs (48 atoms): 123 to 180 s each on 16 vCPUs (Intel Xeon).", "a film's r²SCAN+rVV10 relaxation in VASP, with steps from PET-MAD (48 atoms): 1,441 s on 16 vCPUs (AMD EPYC).", "relaxations with the learned potential PET-MAD, 2 runs (48 atoms): 49 to 62 s each on 8 vCPUs (AMD EPYC).", "a film's single points in VASP, in r²SCAN+rVV10, r²SCAN, PBEsol and the LDA, with Bader's charges by critic2 (48 atoms): 818 s on 16 vCPUs (AMD EPYC).", "a film's one-shot HSE06 single point in VASP, after one in r²SCAN+rVV10 (48 atoms): 489 s on 16 vCPUs (AMD EPYC).", "a film's HSE06 single point in VASP, after one in r²SCAN+rVV10 (48 atoms): 3,725 s on 32 vCPUs (Intel Xeon).", "a crystal's single points in VASP, in r²SCAN+rVV10, r²SCAN, PBEsol and the LDA, with Bader's charges by critic2, 2 runs (12 atoms): 174 to 257 s each on 8 vCPUs (AMD EPYC).", "a crystal's one-shot HSE06 single point in VASP, after one in r²SCAN+rVV10, 3 runs (12 atoms): 95 to 135 s each on 8 vCPUs (AMD EPYC).", "a crystal's HSE06 single point in VASP, after one in r²SCAN+rVV10 (12 atoms): 544 s on 16 vCPUs (AMD EPYC).", "a crystal's HSE06 single point in VASP, after one in r²SCAN+rVV10, 2 runs (12 atoms): 583 to 599 s each on 32 vCPUs (AMD EPYC).", "a crystal's r²SCAN+rVV10 relaxation in VASP, with steps from PET-MAD (12 atoms): 473 s on 16 vCPUs (AMD EPYC).", "a crystal's single points in VASP, in r²SCAN+rVV10, r²SCAN, PBEsol and the LDA, with Bader's charges by critic2 (12 atoms): 176 s on 16 vCPUs (AMD EPYC)."]}